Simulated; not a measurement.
{"series": "On CdF₂(111), one Cd atom takes one H after another", "what_changes": "their number", "about": "These values are gathered from the members' own records, and the series may have further members that aren't given here. A pair of members is compared in the methods that have both. The methods disagree on it if two put it in opposite orders, each by more than any stated margin, and it's otherwise too close to tell if one is within that margin. Signs are counted likewise. A percentage is null where the mean size is within the margin. Agreement between methods doesn't show that they're right.", "quantities": [{"quantity": "the energy of the whole removal from this site, in eV", "methods_and_checks": ["A model of a step in thermal atomic layer etching. Materials and reagents are varied systematically, so this pair needn't be a known or workable etch. Each value is the energy of its equation's right side less the left, so a large positive one is a very unfavourable step. What isn't in square brackets is a gas. Each gas is the one written molecule, though some would condense or form dimers, as those of Al and Ga do strongly. Plane-wave PAW DFT, with no zero-point terms. Learned potentials proposed the structures, r²SCAN+rVV10 converged them, and any other method is a single point on those. RPBE has no dispersion term, so can put a state that dispersion binds, as it does a large adsorbed molecule, far too high. This sort missed our check against the temperatures at which chlorosilanes and TiCl₄ begin to etch fluoride powders, which tests only an order. Over 17 cases, the energy of an atom's whole removal from one flat face in r²SCAN+rVV10 put 28 of 38 like pairs (74%) in the measured order, where the mark was 75% and chance gives 50%. Those cases rest on seven slabs, and no other ligand or sort of surface was tested. With two or more ligands on the atom, one search alone can miss a far lower form. "], "members": [{"member": "1", "note": "[surface] + H₂ → [vacancy] + CdHF + HF.", "r²SCAN+rVV10": 4.74, "HSE06-D3(BJ)": 4.03, "rev-vdW-DF2": 3.72, "RPBE": 2.34, "ωB97M-V": 4.61}, {"member": "2", "note": "[surface] + 2 H₂ → [vacancy] + CdH₂ + 2 HF.", "r²SCAN+rVV10": 5.25, "HSE06-D3(BJ)": 4.36, "rev-vdW-DF2": 4.21, "RPBE": 2.79, "ωB97M-V": 5.0}], "agreement": {"margin": 0.03, "all methods but RPBE": {"on_each_member's_sign": {"agree": 2, "disagree": 0}, "on_each_pair's_order": {"agree": 1, "disagree": 0}}, "all methods": {"on_each_member's_sign": {"agree": 2, "disagree": 0}, "on_each_pair's_order": {"agree": 1, "disagree": 0}}, "HSE06-D3(BJ) against r²SCAN+rVV10": {"on_each_member's_sign": {"agree": 2, "disagree": 0}, "on_each_pair's_order": {"agree": 1, "disagree": 0}, "mean_difference": -0.8, "mean_absolute_difference_as_percent_of_the_mean_size": 16.0, "mean_absolute_difference_in_changes_between_members_as_percent_of_their_mean_size": 35.3}, "rev-vdW-DF2 against r²SCAN+rVV10": {"on_each_member's_sign": {"agree": 2, "disagree": 0}, "on_each_pair's_order": {"agree": 1, "disagree": 0}, "mean_difference": -1.03, "mean_absolute_difference_as_percent_of_the_mean_size": 20.6, "mean_absolute_difference_in_changes_between_members_as_percent_of_their_mean_size": 3.9}, "ωB97M-V against r²SCAN+rVV10": {"on_each_member's_sign": {"agree": 2, "disagree": 0}, "on_each_pair's_order": {"agree": 1, "disagree": 0}, "mean_difference": -0.19, "mean_absolute_difference_as_percent_of_the_mean_size": 3.8, "mean_absolute_difference_in_changes_between_members_as_percent_of_their_mean_size": 23.5}, "RPBE against r²SCAN+rVV10": {"on_each_member's_sign": {"agree": 2, "disagree": 0}, "on_each_pair's_order": {"agree": 1, "disagree": 0}, "mean_difference": -2.43, "mean_absolute_difference_as_percent_of_the_mean_size": 48.6, "mean_absolute_difference_in_changes_between_members_as_percent_of_their_mean_size": 11.8}}}, {"quantity": "the energy of the whole removal from the bulk crystal, in eV", "methods_and_checks": ["A model of a step in thermal atomic layer etching. Materials and reagents are varied systematically, so this pair needn't be a known or workable etch. Each value is the energy of its equation's right side less the left, so a large positive one is a very unfavourable step. What isn't in square brackets is a gas. Each gas is the one written molecule, though some would condense or form dimers, as those of Al and Ga do strongly. Plane-wave PAW DFT, with no zero-point terms. Learned potentials proposed the structures, r²SCAN+rVV10 converged them, and any other method is a single point on those. RPBE has no dispersion term, so can put a state that dispersion binds, as it does a large adsorbed molecule, far too high. This sort missed our check against the temperatures at which chlorosilanes and TiCl₄ begin to etch fluoride powders, which tests only an order. Over 17 cases, the energy of an atom's whole removal from one flat face in r²SCAN+rVV10 put 28 of 38 like pairs (74%) in the measured order, where the mark was 75% and chance gives 50%. Those cases rest on seven slabs, and no other ligand or sort of surface was tested. With two or more ligands on the atom, one search alone can miss a far lower form. "], "members": [{"member": "1", "note": "[Cd's share of the crystal] + H₂ → CdHF + HF.", "r²SCAN+rVV10": 3.27, "HSE06-D3(BJ)": 2.76, "rev-vdW-DF2": 2.46, "RPBE": 1.43, "ωB97M-V": 3.1}, {"member": "2", "note": "[Cd's share of the crystal] + 2 H₂ → CdH₂ + 2 HF.", "r²SCAN+rVV10": 3.78, "HSE06-D3(BJ)": 3.09, "rev-vdW-DF2": 2.96, "RPBE": 1.88, "ωB97M-V": 3.48}], "agreement": {"margin": 0.03, "all methods but RPBE": {"on_each_member's_sign": {"agree": 2, "disagree": 0}, "on_each_pair's_order": {"agree": 1, "disagree": 0}}, "all methods": {"on_each_member's_sign": {"agree": 2, "disagree": 0}, "on_each_pair's_order": {"agree": 1, "disagree": 0}}, "HSE06-D3(BJ) against r²SCAN+rVV10": {"on_each_member's_sign": {"agree": 2, "disagree": 0}, "on_each_pair's_order": {"agree": 1, "disagree": 0}, "mean_difference": -0.6, "mean_absolute_difference_as_percent_of_the_mean_size": 17.0, "mean_absolute_difference_in_changes_between_members_as_percent_of_their_mean_size": 35.3}, "rev-vdW-DF2 against r²SCAN+rVV10": {"on_each_member's_sign": {"agree": 2, "disagree": 0}, "on_each_pair's_order": {"agree": 1, "disagree": 0}, "mean_difference": -0.815, "mean_absolute_difference_as_percent_of_the_mean_size": 23.1, "mean_absolute_difference_in_changes_between_members_as_percent_of_their_mean_size": 2.0}, "ωB97M-V against r²SCAN+rVV10": {"on_each_member's_sign": {"agree": 2, "disagree": 0}, "on_each_pair's_order": {"agree": 1, "disagree": 0}, "mean_difference": -0.235, "mean_absolute_difference_as_percent_of_the_mean_size": 6.7, "mean_absolute_difference_in_changes_between_members_as_percent_of_their_mean_size": 25.5}, "RPBE against r²SCAN+rVV10": {"on_each_member's_sign": {"agree": 2, "disagree": 0}, "on_each_pair's_order": {"agree": 1, "disagree": 0}, "mean_difference": -1.87, "mean_absolute_difference_as_percent_of_the_mean_size": 53.0, "mean_absolute_difference_in_changes_between_members_as_percent_of_their_mean_size": 11.8}}}, {"quantity": "the energy of the whole removal from this site by that reagent, in eV", "methods_and_checks": ["A model of a step in thermal atomic layer etching. Materials and reagents are varied systematically, so this pair needn't be a known or workable etch. Each value is the energy of its equation's right side less the left, so a large positive one is a very unfavourable step. What isn't in square brackets is a gas. Each gas is the one written molecule, though some would condense or form dimers, as those of Al and Ga do strongly. Plane-wave PAW DFT, with no zero-point terms. Learned potentials proposed the structures, r²SCAN+rVV10 converged them, and any other method is a single point on those. RPBE has no dispersion term, so can put a state that dispersion binds, as it does a large adsorbed molecule, far too high. This sort missed our check against the temperatures at which chlorosilanes and TiCl₄ begin to etch fluoride powders, which tests only an order. Over 17 cases, the energy of an atom's whole removal from one flat face in r²SCAN+rVV10 put 28 of 38 like pairs (74%) in the measured order, where the mark was 75% and chance gives 50%. Those cases rest on seven slabs, and no other ligand or sort of surface was tested. With two or more ligands on the atom, one search alone can miss a far lower form. "], "members": [{"member": "1", "note": "[surface] + SiH₄ → [vacancy] + CdHF + SiH₃F.", "r²SCAN+rVV10": 3.59, "HSE06-D3(BJ)": 3.03, "rev-vdW-DF2": 2.61, "RPBE": 1.37, "ωB97M-V": 3.51}, {"member": "2", "note": "[surface] + 2 SiH₄ → [vacancy] + CdH₂ + 2 SiH₃F.", "r²SCAN+rVV10": 2.94, "HSE06-D3(BJ)": 2.36, "rev-vdW-DF2": 2.01, "RPBE": 0.85, "ωB97M-V": 2.79}], "agreement": {"margin": 0.03, "all methods but RPBE": {"on_each_member's_sign": {"agree": 2, "disagree": 0}, "on_each_pair's_order": {"agree": 1, "disagree": 0}}, "all methods": {"on_each_member's_sign": {"agree": 2, "disagree": 0}, "on_each_pair's_order": {"agree": 1, "disagree": 0}}, "HSE06-D3(BJ) against r²SCAN+rVV10": {"on_each_member's_sign": {"agree": 2, "disagree": 0}, "on_each_pair's_order": {"agree": 1, "disagree": 0}, "mean_difference": -0.57, "mean_absolute_difference_as_percent_of_the_mean_size": 17.5, "mean_absolute_difference_in_changes_between_members_as_percent_of_their_mean_size": 3.1}, "rev-vdW-DF2 against r²SCAN+rVV10": {"on_each_member's_sign": {"agree": 2, "disagree": 0}, "on_each_pair's_order": {"agree": 1, "disagree": 0}, "mean_difference": -0.955, "mean_absolute_difference_as_percent_of_the_mean_size": 29.2, "mean_absolute_difference_in_changes_between_members_as_percent_of_their_mean_size": 7.7}, "ωB97M-V against r²SCAN+rVV10": {"on_each_member's_sign": {"agree": 2, "disagree": 0}, "on_each_pair's_order": {"agree": 1, "disagree": 0}, "mean_difference": -0.115, "mean_absolute_difference_as_percent_of_the_mean_size": 3.5, "mean_absolute_difference_in_changes_between_members_as_percent_of_their_mean_size": 10.8}, "RPBE against r²SCAN+rVV10": {"on_each_member's_sign": {"agree": 2, "disagree": 0}, "on_each_pair's_order": {"agree": 1, "disagree": 0}, "mean_difference": -2.15, "mean_absolute_difference_as_percent_of_the_mean_size": 66.0, "mean_absolute_difference_in_changes_between_members_as_percent_of_their_mean_size": 20.0}}}]}